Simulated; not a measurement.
{"formula": "Ba3Fe2Sn7", "space_group": "Cmmm", "property": "electric field gradients and quadrupole couplings", "method": {"name": "r²SCAN", "program": "dft", "known_error": "In our tests on 74 crystals, none a known magnet or with a U, 83 quadrupole couplings lay typically 10% from the measured ones, but small ones can be far off, and in four salts with nearly degenerate d orbitals Fe's Mössbauer splittings were mostly 1.6 to 3 times too large."}, "notes": ["The gradients are for atoms at rest. Vzz is the tensor's principal value of largest size. A coupling is the size of eQVzz/h, for the isotope's tabulated quadrupole moment Q (Stone, IAEA, INDC(NDS)-0833, 2021). A site's number counts its element's sites in the structure's order.", "Spin–orbit coupling is left out, which can move the gradients at and beside Sn. In our tests it moved some heavy elements' by next to nothing, and Bi's in Bi₂Se₃ by over half.", "The gradients are those of the magnetic state, whose order, uneven filling of the orbitals or slight distortion can give a site a gradient or an asymmetry that the structure's symmetry forbids. Where it makes a site's atoms differ, the largest is given. An NQR line leaves out the hyperfine field of that order, which would split it.", "The remaining notes are on the crystal's structure and ground state.", "r²SCAN puts the magnetic metals Cr, Fe and Co too low in energy beside many of their compounds, so one that has been made can seem unstable, most of all where that element is among its competing phases. r²SCAN puts grey tin, the reference for Sn, about 0.1 eV per atom too far below white tin, the metal (against the real difference in Mehl et al., arXiv:2010.07168). So a metal's formation energy can be about 0.1 eV too high for each Sn atom, as our fit to measured intermetallics also finds, with a wide scatter. That changes its energy above the hull only where elemental Sn is a competing phase.", "r²SCAN can give a metal moments that are too large, or that the real one lacks, and can choose the wrong order."], "caution": "Some of these results are doubtful; see the notes after them.", "structure": {"cell": {"a": 4.828, "b": 28.832, "c": 4.983}, "sites": [["Ba", "2a", 0, 0, 0], ["Ba", "4j", 0, 0.3159, 0.5], ["Fe", "4i", 0, 0.1268, 0], ["Sn", "2c", 0.5, 0, 0.5], ["Sn", "4i", 0, 0.2196, 0], ["Sn", "4i", 0, 0.411, 0], ["Sn", "4j", 0, 0.0875, 0.5]], "relaxed_in": "r²SCAN", "starting_structure": "a guess, made by putting other elements into a known structure and scaling its cell"}, "values": {"sites": {"Ba1": {"Vzz_1e21_V_per_m2": 2.5, "asymmetry": 0.91, "Vzz_axis": "along c", "isotope": "137Ba", "quadrupole_coupling_size_MHz": 14.3, "highest_NQR_line_MHz": 8.06}, "Ba2": {"Vzz_1e21_V_per_m2": -2.69, "asymmetry": 0.97, "isotope": "137Ba", "quadrupole_coupling_size_MHz": 15.3, "highest_NQR_line_MHz": 8.79}, "Fe": {"Vzz_1e21_V_per_m2": -1.63, "asymmetry": 0.53}, "Sn1": {"Vzz_1e21_V_per_m2": 14.2, "asymmetry": 0.21}, "Sn2": {"Vzz_1e21_V_per_m2": 16.2, "asymmetry": 0.83}, "Sn3": {"Vzz_1e21_V_per_m2": 24.4, "asymmetry": 0.3}, "Sn4": {"Vzz_1e21_V_per_m2": 21.0, "asymmetry": 0.03}}}, "ground_state": {"method": "r²SCAN", "program": "dft", "energy_above_hull_meV_per_atom": 192, "magnetic_order": "antiferromagnetic"}, "notes_on_the_results": {"notes": ["At Fe, Sn1, Sn2, Sn3 and Sn4, a coarser mesh of k-points may change the gradient by up to a quarter, or by 0.04 × 10²¹ V/m² where it is small.", "Where the asymmetry is near 1, Vzz's sign and axis say little.", "The remaining notes are on the crystal's structure and ground state.", "In its magnetic order, a distortion strains the crystal by up to 0.3% and shifts atoms by up to 0.04 Å, which is averaged out in the structure that is given."]}, "run_times": {"this_property": ["r²SCAN single point with electric field gradients, 2 runs (24 atoms, spin-polarised): 83 s (140 k-points) and 3.9 min (294 k-points) on 16 vCPUs (AMD EPYC)."]}}